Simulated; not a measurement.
{"formula": "ScOI", "space_group": "C2/m", "property": "phonon spectrum", "method": {"name": "harmonic phonons by finite displacements in r²SCAN+rVV10", "program": "The DFT code for the forces and phonopy 4.13 for the interpolation, with our own scripts for the force constants and sums", "known_error": "In our tests of r²SCAN on insulators without moments, the highest optical frequency at Γ, without any longitudinal shift, was typically 1.3% from the measured one (91 crystals) and the entropy at 298 K 1.2% (62), with nine in ten within about 6 and 4%, but one soft polar mode was 30% too low."}, "notes": ["The force constants are from frozen waves at 6 distinct wavevectors, on a superlattice that is at least 7 Å across.", "The LO–TO splitting is from Born charges and ε∞ found by perturbation theory with r²SCAN.", "The optical frequencies at Γ are without the shift of the longitudinal modes.", "The sums over the modes are given whether or not the crystal survives to each temperature, and leave out anharmonicity and thermal expansion.", "An instability between the calculated wavevectors could be missed, as could a weak one to a uniform strain.", "The Debye temperature is that of a Debye spectrum with the same mean frequency, and can lie far from the usual one, which rests on the sound waves.", "The dispersion's lines are in the reciprocal axes of the conventional cell, and run from Γ up to the wave that doubles the primitive cell. A point with * is interpolated, which is least sure for the lowest branches, and can make a real mode imaginary. At ζ = 0 the longitudinal modes have their shift for that direction. On a superlattice under 10 Å across, a low mode with * can be off by half or more, as one was in our test of HfVGe. Here the interpolation may well make the lowest modes too soft.", "Wavevectors q are in the reciprocal axes of the conventional cell.", "The values leave out spin–orbit coupling.", "The remaining notes are on the crystal's structure and ground state.", "The gap in r²SCAN+rVV10 is typically 20 to 30% too narrow, by our tests.", "With spin–orbit coupling a gap in r²SCAN+rVV10 is usually too narrow, so it needn't be nearer the real one than the gap without."], "caution": "Some of these results are doubtful; see the notes after them.", "structure": {"cell": {"a": 19.325, "b": 3.853, "c": 7.195, "beta": 93.51}, "sites": [["Sc", "4i", 0.1998, 0, 0.1174], ["Sc", "4i", 0.2012, 0, 0.616], ["O", "4i", 0.2553, 0, 0.372], ["O", "4i", 0.2555, 0, 0.8799], ["I", "4i", 0.0834, 0, 0.8436], ["I", "4i", 0.3978, 0, 0.6489]], "relaxed_in": "r²SCAN+rVV10", "starting_structure": "a calculated one from the Materials Project"}, "values": {"has_imaginary_modes": false, "highest_frequency_cm-1": 639, "optical_frequencies_at_gamma_cm-1": [24, 32, 47, 51, 52, 78, 93, 94, 99, 107, 113, 167, 182, 189, 189, 197, 226, 233, 336, 337, 356, 360, 377, 388, 402, 440, 483, 483, 537, 544, 563, 568, 570], "highest_longitudinal_frequency_at_gamma_cm-1": 616, "frequencies_at_zone_boundary_cm-1": {"q = (1, 0, 0)": [14, 16, 19, 32, 32, 47, 49, 51, 78, 92, 96, 99, 104, 110, 167, 180, 189, 189, 204, 226, 233, 336, 336, 357, 360, 375, 388, 402, 440, 483, 483, 545, 549, 564, 568, 617], "q = (0, 0, 1/2)": [32, 34, 44, 44, 49, 49, 74, 76, 87, 96, 97, 102, 119, 129, 159, 165, 176, 195, 212, 221, 292, 297, 322, 324, 364, 365, 406, 425, 469, 480, 537, 547, 552, 561, 569, 571], "q = (1, 0, 1/2)": [32, 34, 43, 44, 45, 52, 73, 78, 89, 96, 96, 101, 119, 129, 159, 164, 172, 189, 212, 221, 296, 300, 325, 327, 364, 365, 406, 425, 473, 489, 537, 547, 550, 552, 553, 571], "q = (1/2, 1/2, 1/2)": [55, 56, 70, 75, 87, 92, 93, 94, 97, 98, 103, 104, 168, 168, 190, 190, 214, 214, 260, 262, 344, 344, 345, 346, 363, 363, 384, 385, 407, 407, 432, 432, 614, 615, 630, 631], "q = (1/2, 1/2, 0)": [63, 64, 79, 81, 82, 86, 92, 95, 96, 98, 101, 101, 177, 177, 189, 189, 212, 214, 245, 246, 325, 325, 334, 334, 349, 349, 387, 387, 419, 420, 489, 489, 575, 576, 639, 639]}, "dispersion_cm-1": {"(ζ, 0, 0)": {"ζ = 0": [0, 0, 0, 24, 32, 47, 51, 52, 78, 93, 94, 99, 107, 113, 167, 182, 189, 189, 204, 226, 233, 335, 337, 356, 360, 377, 389, 402, 440, 483, 483, 544, 549, 563, 568, 617], "ζ = 1/2*": [8, 11, 22, 22, 32, 48, 49, 52, 78, 92, 95, 100, 106, 112, 167, 181, 189, 189, 204, 226, 233, 335, 337, 356, 360, 376, 388, 402, 440, 483, 483, 545, 549, 564, 568, 617], "ζ = 1": [14, 16, 19, 32, 32, 47, 49, 51, 78, 92, 96, 99, 104, 110, 167, 180, 189, 189, 204, 226, 233, 336, 336, 357, 360, 375, 388, 402, 440, 483, 483, 545, 549, 564, 568, 617]}, "(0, ζ, 0)": {"ζ = 0": [0, 0, 0, 24, 41, 47, 51, 68, 78, 93, 94, 99, 107, 113, 167, 181, 189, 189, 197, 226, 233, 335, 337, 356, 360, 377, 402, 440, 479, 483, 536, 537, 544, 563, 568, 570], "ζ = 1/2*": [63, 64, 79, 81, 83, 86, 93, 94, 95, 98, 100, 101, 177, 178, 189, 189, 212, 214, 245, 246, 325, 325, 334, 334, 349, 349, 387, 387, 419, 420, 489, 489, 575, 575, 639, 639], "ζ = 1": [14, 16, 19, 32, 32, 47, 49, 51, 78, 92, 96, 99, 104, 110, 167, 180, 189, 189, 204, 226, 233, 336, 336, 357, 360, 375, 388, 402, 440, 483, 483, 545, 549, 564, 568, 617]}, "(0, 0, ζ)": {"ζ = 0": [0, 0, 0, 24, 32, 47, 51, 52, 90, 93, 99, 103, 112, 113, 167, 182, 189, 189, 197, 226, 233, 335, 343, 356, 360, 389, 397, 402, 483, 483, 537, 544, 552, 563, 568, 573], "ζ = 1/4*": [20, 24, 29, 46, 48, 52, 63, 72, 78, 90, 93, 103, 108, 133, 163, 164, 183, 196, 205, 224, 257, 321, 327, 348, 360, 377, 394, 432, 448, 516, 518, 546, 558, 563, 565, 572], "ζ = 1/2": [32, 34, 44, 44, 49, 49, 74, 76, 87, 96, 97, 102, 119, 129, 159, 165, 176, 195, 212, 221, 292, 297, 322, 324, 364, 365, 406, 425, 469, 480, 537, 547, 552, 561, 569, 571]}}, "density_of_states": {"bin_width_cm-1": 40, "percent_of_modes": [3, 14, 18, 3, 8, 6, 5, 3, 10, 7, 5, 4, 3, 2, 6, 4]}, "mean_frequency_cm-1": 263, "mean_frequency_by_element_cm-1": {"Sc": 259, "O": 448, "I": 83}, "debye_temperature_of_the_mean_frequency_K": 505, "widest_gap_cm-1": 0, "zero_point_energy_meV_per_atom": 49.0, "vibrational_free_energy_meV_per_atom": {"50 K": 48, "100 K": 44, "200 K": 28, "298 K": 3, "600 K": -114, "1000 K": -327}, "vibrational_entropy_J_per_K_mol_atoms": {"50 K": 4.2, "100 K": 10.5, "200 K": 20.8, "298 K": 28.7, "600 K": 44.5, "1000 K": 56.9}, "isochoric_heat_capacity_J_per_K_mol_atoms": {"50 K": 6.6, "100 K": 11.8, "200 K": 18.1, "298 K": 21.1, "600 K": 23.8, "1000 K": 24.5}, "isochoric_specific_heat_at_298_K_J_per_g_K": 0.336, "mean_on_site_force_constant_N_per_m": {"Sc": 211, "O": 205, "I": 61}, "rms_displacement_along_one_axis_at_298_K_Å": null, "rms_displacement_along_one_axis_at_0_K_Å": null, "rms_displacement_by_axis_at_298_K_Å": null}, "ground_state": {"method": "r²SCAN+rVV10", "program": "dft", "energy_above_hull_meV_per_atom": 0, "magnetic_order": "none"}, "notes_on_the_results": {"notes": ["No mode is imaginary at the wavevectors that were calculated. Between them the interpolation dips to 13i cm⁻¹ in a few modes, which is probably its own error. Calculated directly at q = (1/8, 1/8, 0), where it gave 12i, the lowest mode is 15 cm⁻¹.", "The zone's boundary is listed only where a wave doubles the cell. The softest mode there has 55% of its kinetic energy on I, 33% on Sc and 12% on O, and moves the atoms mostly along b.", "The spectrum has no gap wider than 6 cm⁻¹.", "The displacements are unsettled and may be far off, and the sums at 50 to 200 K are less sure than the rest, since they rest on the longest waves, which the interpolation makes too soft.", "The remaining notes are on the crystal's structure and ground state.", "Learned potentials relaxed some other structures of this formula and put them higher, and DFT didn't calculate them, so one may still be lower."]}, "run_times": {"this_property": ["r²SCAN+rVV10 single point, 116 runs: from 10 s (12 atoms, 120 k-points) to 3.0 min (96 atoms, 18 k-points) on 16 vCPUs, summing to 86 min.", "r²SCAN DFPT permittivity and Born charges with their ground state (12 atoms, 60 k-points, further k-points of its own for the field's response): 35 s on 16 vCPUs (AMD EPYC).", "phonopy, phonon spectrum and thermal properties from given force constants (12 atoms): 5 s on 4 vCPUs (AMD EPYC).", "phonopy, phonon density of states from given force constants (12 atoms): 3 s on 4 vCPUs (AMD EPYC).", "phonopy, phonon dispersion from given force constants (12 atoms): 1 s on 4 vCPUs (AMD EPYC).", "Together these used 23 vCPU-hours."]}}